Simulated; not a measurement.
{"formula": "CaAu2", "space_group": "Imma", "property": "electron–phonon coupling and superconductivity", "method": {"name": "Harmonic phonons and their coupling to the electrons by linear response in PBEsol, with spin–orbit coupling, and then the isotropic Eliashberg equations, with an assumed μ* of 0.13, the conventional value (arXiv:cond-mat/9604124), which we take at the phonons' root mean square energy", "program": "dft", "known_error": "In our tests on 11 heavy superconductors it gave 0.4 to 3.4 times the measured transition temperatures, and typically 0.8 times."}, "notes": ["The mesh of phonons stands for a supercell 12 Å wide. The electrons' smearing of 0.4 eV, with which the phonons were calculated, can hide a weak charge-density wave. For the sums over the Fermi surface, the phonons and their coupling were interpolated onto a much denser mesh.", "A transition temperature of zero means that none was found down to 0.1 K.", "It's in PBEsol since we don't run r²SCAN's linear response with spin–orbit coupling."], "caution": "Some of these results are doubtful; see the notes after them.", "values": {"electron_phonon_coupling_lambda": 0.27, "lambda_by_the_element_that_moves": {"Ca": 0.05, "Au": 0.22}, "three_lowest_branches_share_of_lambda_percent": 40, "most_strongly_coupled_share_of_the_zone_that_gives_half_of_lambda_percent": 45, "superconducting_temperature_K": 0.0, "superconducting_temperature_at_other_mu_star_K": {"0.10": 0, "0.16": 0}, "superconducting_temperature_anisotropic_K": 0.0, "sommerfeld_coefficient_with_phonon_enhancement_mJ_per_K2_per_mol_of_formula_units": 3.0, "states_of_both_spins_at_fermi_level_per_eV_per_atom": 0.33, "plasma_energy_eV": 5.1, "root_mean_square_fermi_speed_1e6_m_per_s": 0.81, "coupling_weighted_logarithmic_mean_phonon_energy_meV": 6.9, "coupling_weighted_root_mean_square_phonon_energy_meV": 11, "lambda_times_mean_square_phonon_energy_meV2": 30, "phonon_energy_below_which_half_of_lambda_lies_meV": 6.2, "highest_phonon_energy_meV": 26}, "structure": {"cell": {"a": 4.599, "b": 7.076, "c": 8.244}, "sites": [["Ca", "4e", 0, 0.25, 0.0423], ["Au", "8h", 0, 0.04, 0.6608]], "relaxed_in": "r²SCAN", "starting_structure": "a measured one from the Crystallography Open Database"}, "ground_state": {"method": "r²SCAN", "program": "dft", "energy_above_hull_meV_per_atom": 0, "magnetic_order": "none"}, "notes_on_the_results": {"notes": ["The values aren't for the structure given, but for the one to which it relaxes again in PBEsol without spin–orbit coupling, where its volume is 2.7% smaller.", "With an eighth of the points on the mesh for the Fermi surface, λ comes out 1% higher. The full mesh's density of states is within 3% of the converged one. The phonons' own mesh wasn't refined. At q = (0, 0.5, 0.5) and q = (0.5, 0, 0.5) in the reciprocal axes of the cell that is given, where a distortion would double the primitive cell, the phonons are merely interpolated, so an instability there could be missed.", "The remaining notes are on the crystal's structure and ground state.", "Learned potentials relaxed some other structures of this formula and put them higher, and DFT didn't calculate them, so one may still be lower."]}, "run_times": {"this_property": ["PBEsol single point, 2 runs (6 atoms): 5 s (75 k-points) and 11 s (648 k-points) on 4 vCPUs (AMD EPYC).", "PBEsol relaxation (6 atoms, 288 k-points, 6 steps): 16 s on 4 vCPUs (AMD EPYC).", "PBEsol+SOC DFPT electron–phonon coupling with its ground state, Boltzmann resistivity and Eliashberg equations (6 atoms, 432 k-points, 16-point q-mesh, 8,192-point fine k- and q-mesh): 2.2 h on 60 vCPUs (Intel Xeon).", "Together these used 134 vCPU-hours."]}}